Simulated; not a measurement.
{"formula": "TaMoFe4", "space_group": "P-3m1", "property": "magnetic ground state among collinear orders", "method": {"name": "r²SCAN", "program": "dft", "known_error": "On metals of V to Ni other than oxides and halides in our tests, it told rightly whether a magnet has a net moment or is an antiferromagnet in 82 of 96, made strong magnets' net moments 14% too large on average, and gave moments to 13 of 22 that have no magnetic order. Its competing phases and elements may have used any of our builds. Put on one zero, their energies agreed within 0.13 meV per atom in nine of ten, but about one magnetic run in fifty ended in another state."}, "notes": ["The moments are spins alone, and a site's is that within a sphere whose radius is about 0.4 of its atom's shortest bond.", "A label such as Fe1 counts that element's sites, in the structure's order.", "The values with spin–orbit coupling rest on a further run, with no atom moved and the spins started along c. All the others leave it out.", "The polarisation is averaged over about 0.1 eV.", "Moments that are too large can reverse the polarisation's sign, as they do in iron.", "r²SCAN puts the magnetic metals Cr, Fe and Co too low in energy beside many of their compounds, so one that has been made can seem unstable, most of all where that element is among its competing phases.", "In our tests r²SCAN made most magnetic metals' net moments too large, a few by over half. A weak moment can be several times too large, and even a large one may not be real."], "caution": "Some of these results are doubtful; see the notes after them.", "structure": {"cell": {"a": 4.835, "c": 7.853}, "sites": [["Ta", "2d", "1/3", "2/3", 0.0687], ["Mo", "2d", "1/3", "2/3", 0.4479], ["Fe", "1a", 0, 0, 0], ["Fe", "1b", 0, 0, 0.5], ["Fe", "6i", 0.1694, 0.8306, 0.7503]], "relaxed_in": "r²SCAN", "starting_structure": "a guess, made by putting other elements into another crystal's structure, and relaxing or resizing it with learned potentials"}, "values": {"magnetic_order": "ferromagnetic", "kind_of_order_is_decided_in_this_method": true, "net_moment_μB_per_formula_unit": 9.54, "magnetisation_T": 1.4, "site_moments_μB": {"Ta": -0.36, "Mo": 0.24, "Fe1": 2.47, "Fe2": 2.76, "Fe3": 2.55}, "spin_polarisation_at_fermi_level_percent": 19, "with_spin_orbit": {"sizes_of_spin_moments_μB": {"Ta": 0.34, "Mo": 0.24, "Fe": {"from": 2.47, "to": 2.77}}, "net_spin_moment_μB_per_formula_unit": 9.58}, "without_it_on_the_same_k_points": {"sizes_of_spin_moments_μB": {"Ta": 0.34, "Mo": 0.25, "Fe": {"from": 2.48, "to": 2.77}}, "net_spin_moment_μB_per_formula_unit": 9.61}, "list_of_orders": [{"order": "parallel spins", "energy_meV_per_magnetic_atom": 0}, {"order": "spins opposed in none of the Fe3–Fe3 pairs at 2.38 Å, none of the Fe1–Fe3 pairs at 2.42 Å and half of the Fe2–Fe3 pairs at 2.42 Å", "energy_meV_per_magnetic_atom": 19.1}, {"order": "spins opposed in none of the Fe3–Fe3 pairs at 2.38 Å, half of the Fe1–Fe3 pairs at 2.42 Å and none of the Fe2–Fe3 pairs at 2.42 Å", "energy_meV_per_magnetic_atom": 37}]}, "ground_state": {"method": "r²SCAN", "program": "dft", "energy_above_hull_meV_per_atom": 94}, "notes_on_the_results": {"notes": ["By their coarse meshes of k-points, the list's energies can be several meV off.", "The opposed moments on Ta are too small to count in the order's name, and over 0.5 μB they would make it ferrimagnetic.", "This is the lowest state found from 13 collinear starts. The list's distances and energies, per Fe, are from rougher runs with fewer k-points, on the structure relaxed from parallel spins. With the two compared states relaxed and with the full k-points, the best other state lies 14.3 meV per Fe higher. The list leaves out further states, from +37 up."]}}